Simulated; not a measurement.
{"formula": "PrBi2O4Br", "space_group": "P4/mmm", "property": "electronic permittivity and Born charges", "method": {"name": "HSE06 perturbation theory, with the ions held, on the structure from r²SCAN", "program": "our DFT code", "known_error": "In our tests of HSE06 on 19 crystals without moments, the electronic permittivity was typically 2% from the measured one, and at worst 35% too low, but no tested crystal had 4f in the core."}, "notes": ["The indices and the reflectance, at normal incidence, hold well below the gap and above the vibrations, and the polarisability is by Clausius and Mossotti's relation. A single permittivity is a mean over directions, and the single index and the reflectance follow from the mean electronic permittivity. The principal indices are listed lowest first, and the birefringence is their spread.", "Tensors have x along a and y in the plane of a and b, and a Born tensor is that of the atom at its site's listed position, with a row for each direction of the field.", "The structure's stability wasn't tested in HSE06.", "The values leave out spin–orbit coupling.", "The remaining notes are on the crystal's structure and ground state.", "Pr is calculated as trivalent, with its 4f electrons held in the core, so their moment and levels are left out. Its PAW file is pslibrary's, regenerated with an added f projector that was set by agreement with VASP.", "Pr's filled 4f level can really lie above the anions' bands, and narrow the gap greatly.", "The gap in r²SCAN is typically 20 to 30% too narrow, by our tests.", "With spin–orbit coupling a gap in r²SCAN is usually too narrow, so it needn't be nearer the real one than the gap without.", "The ground state's values with spin–orbit coupling are our DFT code's without it, plus the changes that VASP finds in r²SCAN, since our DFT code can't add it with our PAW files that hold 4f electrons in the core."], "caution": "The crystal's structure or ground state is in some doubt; see the notes after the results.", "structure": {"cell": {"a": 3.96, "c": 9.371}, "sites": [["Pr", "1a", 0, 0, 0], ["Bi", "2h", 0.5, 0.5, 0.2731], ["O", "4i", 0, 0.5, 0.1592], ["Br", "1b", 0, 0, 0.5]], "relaxed_in": "r²SCAN", "starting_structure": "a measured one from the Crystallography Open Database"}, "values": {"electronic_permittivity": 5.2, "refractive_index": 2.28, "principal_refractive_indices": [2.154, 2.341, 2.341], "birefringence": 0.187, "reflectance_below_the_gap": 0.152, "electronic_polarisability_Å3_per_formula_unit": 20.5, "electronic_permittivity_tensor": [[5.48, 0, 0], [0, 5.48, 0], [0, 0, 4.64]], "born_charges_e": [{"site": "Pr", "mean": 4.3, "tensor": [[3.76, 0, 0], [0, 3.76, 0], [0, 0, 5.36]]}, {"site": "Bi", "mean": 4.42, "tensor": [[5.26, 0, 0], [0, 5.26, 0], [0, 0, 2.74]]}, {"site": "O", "mean": -2.82, "tensor": [[-4.0, 0, 0], [0, -2.2, 0], [0, 0, -2.28]]}, {"site": "Br", "mean": -1.84, "tensor": [[-1.88, 0, 0], [0, -1.88, 0], [0, 0, -1.74]]}]}, "ground_state": {"method": "r²SCAN", "program": "our DFT code", "energy_above_hull_meV_per_atom": 0, "magnetic_order_without_4f_moments": "none"}, "notes_on_the_results": {"notes": ["The remaining notes are on the crystal's structure and ground state.", "The ground state's band edges weren't searched for again with spin–orbit coupling, so its gap with that may be too wide."]}, "run_times": {"this_property": ["Our DFT code, HSE06 single point (8 atoms, 32 k-points): 17 s on 16 vCPUs (AMD EPYC).", "Our DFT code, HSE06 DFPT permittivity and Born charges with their ground state (8 atoms, 32 k-points, 128-point k-mesh for the field's response in a reduced basis, 400-point k-mesh for the sum of the electric susceptibility, 18-point k-mesh for the exact exchange in that response): 7.8 min on 32 vCPUs (AMD EPYC).", "Together these used 4.2 vCPU-hours."]}}